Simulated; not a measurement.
{"reaction": "Ir(acac)(C4H6) → Ir(C4H6) + acac", "what": "Loss of acac from (acetylacetonato)(butadiene)iridium as a radical, in the gas", "ligands": {"acac": "acetylacetonato", "C4H6": "butadiene"}, "about": "Each species is calculated as one uncharged molecule in vacuum, in its lowest form found, whatever its form in a real solid, liquid or vapour. Molecules are chosen to fill series, and some have never been made.", "series": ["Loss of acac from M(acac)(C4H6) as a radical, in the gas", "Loss of X from Ir(C4H6)X as a radical, in the gas", "Loss of acac from Ir(acac)Z (Z neutral) as a radical, in the gas"], "method": {"program": "The DFT code, in Gaussian basis sets, with all electrons and scalar relativity (X2C).", "structures": "Shapes, conformers and spins were searched with the learned potential OrbMol-v2. The lowest few of each spin were then relaxed in PBE0-D3(BJ), which also gave the harmonic vibrations. That used x2c-TZVPPall on C and H, and the energies' basis on other atoms.", "energies": "Single points on those structures, each with a search for lower electronic states, in x2c-TZVPPall (quadruple zeta from K on) with added diffuse functions, and with no counterpoise correction. Open shells are unrestricted, and so is a singlet where that lowers it. Each species has the spin that is lowest in ωB97M-V, which is the main method. ωB97M(2) is a double hybrid. Its second-order term can fail badly for a partly filled d shell, above all in the first row.", "CCSD(T)": "On restricted Hartree–Fock orbitals, in x2c-TZVPPall, plus MP2's change on going to x2c-QZVPPall with added diffuse functions. Hf to Hg instead have cc-pwCVTZ-PP and cc-pwCVQZ-PP, with core potentials. The valence is correlated, with any shells just under it, and the rest is frozen. It isn't extrapolated to a complete basis.", "thermal_terms": "An ideal gas at 1 bar, of rigid rotors with PBE0-D3(BJ)'s unscaled harmonic vibrations. The entropy of modes under about 100 cm⁻¹ is damped by Grimme's formula. Only one conformer counts, so entropies and free energies of floppy molecules are rough. All the methods share these terms, and the spin–orbit shift.", "charges_and_bond_orders": "Intrinsic charges and spin populations come from the DFT code's own form of intrinsic atomic orbitals, and bond orders are Wiberg–Mayer indices in similar orbitals.", "spin_orbit_coupling": "Its shift is that of self-consistent two-component PBE0, in a triple-zeta basis with spin–orbit core potentials on heavy atoms. A light degenerate radical has its first-order lowering instead, and a free F, Cl or Br atom has its hydride's shift plus that lowering (an atom's from the DFT code's built-in PBE atom)."}, "check_against_measurements": "This reaction counts as unchecked, as the check had too few cases like it. On 30 measured transition metals' bond enthalpies (nearly all to F, Cl or methyl, and none of them to Zr or Hf), ωB97M-V is off by a mean of 18 kJ/mol (4.8%), and passes the marks that were set beforehand.", "check_of_the_search": "Of 139 random reactions that were searched again, with 2.5 times the effort and other random starts, 0 of 263 species and 2 of 32 saddles came out over 4 kJ/mol lower. The largest fall in a barrier was 41 kJ/mol (13%). The reaction enthalpies moved by a mean of 0.1 kJ/mol (0.04%). That leaves out 1 whose repeat hadn't ended.", "products_less_reactants": {"enthalpy_at_298_K_kJ_per_mol": {"ωB97M-V": 500.0, "PBE0-D3(BJ)": 493.3, "r²SCAN-D4": 494.7, "ωB97M(2)": 521.3, "CCSD(T)": 501.2}, "agreement": "The 5 values agree on its sign. They span 28 kJ/mol, or 6% of ωB97M-V's.", "its_parts_kJ_per_mol": {"ωB97M-V electronic energy": 523.0, "spin–orbit shift": -8.8, "PBE0-D3(BJ) zero-point energy": -17.0, "heating to 298 K": 2.8}, "PBE0-D3(BJ)_entropy_at_298_K_J_per_mol_K": 223, "ωB97M-V_Gibbs_energy_at_1_bar_kJ_per_mol": {"298 K": 433, "500 K": 387, "700 K": 341}, "D3(BJ)_dispersion's_part_of_PBE0's_value_kJ_per_mol": 15.2}, "the_broken_bond_in_PBE0-D3(BJ)": {"ligand": "acac", "binds": "by 2 of its 2 possible donor atoms", "distances_Å": {"Ir–O": [2.026, 2.026]}, "sum_of_those_bonds'_orders": 0.79, "ligand's_intrinsic_charge_e": -0.47, "ligand's_Bader_charge_e": -0.61, "electronic_energy_to_part_the_unrelaxed_fragments_kJ_per_mol": 600, "their_relaxation_afterwards_kJ_per_mol": {"the rest": -21, "the ligand": -63}}, "ceilings_on_the_rate": {"method": "A rough ceiling, as no path was searched: the equilibrium constant, times the rate at which the two products would rejoin if every collision of hard spheres 5 Å across did so, and at most kT/h. A barrier to rejoining, a change of spin or the need to line up makes the real rate lower, perhaps by powers of ten. It's the forward rate alone, in the high-pressure limit, so a small molecule at a reactor's pressure can be far slower, and a surface far faster. The rates aren't checked against measurements, and an error of 10 kJ/mol changes one 8-fold at 300 °C. The methods share their entropies, whose error can be tenfold too, and isn't in the spread.", "200 °C": {"log10_of_the_rate_per_s": {"ωB97M-V": -33.8, "PBE0-D3(BJ)": -33.0, "r²SCAN-D4": -33.2, "ωB97M(2)": -36.1, "CCSD(T)": -33.9}, "spread_across_methods_in_powers_of_ten": 3.1, "in_ωB97M-V": {"set_by": "the products' parting", "ΔH_kJ_per_mol": 499, "log10_of_the_prefactor_of_exp(−ΔH/RT)_per_s": 21.4}}, "300 °C": {"log10_of_the_rate_per_s": {"ωB97M-V": -24.1, "PBE0-D3(BJ)": -23.5, "r²SCAN-D4": -23.6, "ωB97M(2)": -26.1, "CCSD(T)": -24.2}, "spread_across_methods_in_powers_of_ten": 2.5, "in_ωB97M-V": {"set_by": "the products' parting", "ΔH_kJ_per_mol": 498, "log10_of_the_prefactor_of_exp(−ΔH/RT)_per_s": 21.3}}, "400 °C": {"log10_of_the_rate_per_s": {"ωB97M-V": -17.4, "PBE0-D3(BJ)": -16.9, "r²SCAN-D4": -17.0, "ωB97M(2)": -19.0, "CCSD(T)": -17.5}, "spread_across_methods_in_powers_of_ten": 2.2, "in_ωB97M-V": {"set_by": "the products' parting", "ΔH_kJ_per_mol": 497, "log10_of_the_prefactor_of_exp(−ΔH/RT)_per_s": 21.2}}}, "species": [{"species": "Ir(acac)(C4H6)", "name": "(acetylacetonato)(butadiene)iridium", "formula": "C9H13IrO2", "spin": "singlet", "spins_tried": ["singlet", "triplet"], "starts_relaxed": {"by the learned potential": 54, "by DFT, until clearly higher": 5}, "in_PBE0-D3(BJ)": {"bonds_to_the_centre": [{"ligand": "acac", "count": 1, "binds": "by 2 of its 2 possible donor atoms", "distances_Å": {"Ir–O": [2.026, 2.026]}, "sum_of_those_bonds'_orders": 0.79, "ligand's_intrinsic_charge_e": -0.47}, {"ligand": "C4H6", "count": 1, "binds": "by 4 of its 4 possible donor atoms", "distances_Å": {"Ir–C": [2.072, 2.072, 2.098, 2.098]}, "sum_of_those_bonds'_orders": 2.25, "ligand's_intrinsic_charge_e": -0.24}], "angles_degrees": {"C4H6–Ir–O": [136], "O–Ir–O": [88]}, "centre's_charge_e": {"intrinsic": 0.72, "Bader": 0.79}, "dipole_moment_D": 2.08, "highest_filled_level_eV": -5.83, "orbital_gap_eV": 4.58, "zero_point_energy_kJ_per_mol": 531.6, "entropy_at_298_K_J_per_mol_K": 474, "strongest_harmonic_infrared_bands_[cm⁻¹,km/mol]": [[1443, 115], [1473, 72], [1585, 388], [1629, 426], [3123, 43]], "atoms_Å": "Ir 0.000 0.000 0.000; C -2.593 -0.790 -3.354; C -2.140 -0.186 -2.061; O -1.002 -0.585 -1.660; C -2.962 0.722 -1.396; C -2.676 1.296 -0.159; C -3.673 2.208 0.486; O -1.615 1.109 0.516; H -1.859 -0.569 -4.131; H -3.569 -0.422 -3.663; H -2.632 -1.876 -3.249; H -3.911 0.966 -1.853; H -4.569 2.334 -0.117; H -3.210 3.182 0.656; H -3.947 1.807 1.464; C 0.833 0.118 1.922; C 1.734 0.620 0.951; C 2.052 -0.238 -0.163; C 1.439 -1.514 -0.198; H 0.943 -0.881 2.332; H 0.402 0.837 2.611; H 2.017 1.665 0.908; H 2.568 0.183 -1.018; H 1.475 -2.050 -1.141; H 1.416 -2.154 0.678"}}, {"species": "Ir(C4H6)", "name": "(butadiene)iridium", "formula": "C4H6Ir", "spin": "doublet", "⟨S²⟩_in_ωB97M-V": 0.764, "spins_tried": ["doublet", "quartet"], "starts_relaxed": {"by the learned potential": 46, "by DFT, until clearly higher": 5}, "in_PBE0-D3(BJ)": {"bonds_to_the_centre": [{"ligand": "C4H6", "count": 1, "binds": "by 4 of its 4 possible donor atoms", "distances_Å": {"Ir–C": [2.019, 2.019, 2.185, 2.185]}, "sum_of_those_bonds'_orders": 2.6, "ligand's_intrinsic_charge_e": -0.18}], "centre's_charge_e": {"intrinsic": 0.18, "Bader": 0.1}, "centre's_intrinsic_spin_population": 0.85, "dipole_moment_D": 1.82, "highest_filled_level_eV": -4.63, "orbital_gap_eV": 2.61, "zero_point_energy_kJ_per_mol": 228.9, "entropy_at_298_K_J_per_mol_K": 324, "strongest_harmonic_infrared_bands_[cm⁻¹,km/mol]": [[337, 24], [565, 24], [1036, 39], [1079, 25], [3084, 23]], "atoms_Å": "Ir 0.000 0.000 0.000; C -1.922 -0.379 0.489; C -1.262 -0.199 1.773; C -0.087 -0.921 1.979; C 0.352 -1.778 0.888; H -2.653 0.381 0.222; H -2.233 -1.375 0.176; H -1.511 0.619 2.440; H 0.566 -0.656 2.803; H -0.309 -2.559 0.516; H 1.389 -2.107 0.933"}}, {"species": "acac", "name": "the neutral radical of the acetylacetonato ligand", "formula": "C5H7O2", "smiles": "CC(=O)C=C(C)[O]", "spin": "doublet", "⟨S²⟩_in_ωB97M-V": 0.77}], "run_times": ["search over shapes, conformers and spins, with the learned potential OrbMol-v2, 3 runs (11 to 25 atoms): 49 to 250 s each on 4 vCPUs (AMD EPYC).", "PBE0-D3(BJ) relaxations and vibrations, in the DFT code (25 atoms): 732 s on 16 vCPUs (AMD EPYC).", "single points in four functionals, with PBE0's charges and bond orders, in the DFT code (25 atoms): 258 s on 16 vCPUs (AMD EPYC).", "PBE0-D3(BJ) relaxations and vibrations, in the DFT code, 2 runs (11 to 14 atoms): 62 to 837 s each on 4 vCPUs (AMD EPYC).", "single points in four functionals, with PBE0's charges and bond orders, in the DFT code, 2 runs (11 to 14 atoms): 60 to 296 s each on 4 vCPUs (AMD EPYC).", "PBE0 single points without and with spin–orbit coupling, in the DFT code (25 atoms): 34 s on 8 vCPUs (AMD EPYC).", "CCSD(T) in a triple-zeta basis, and MP2 in a quadruple-zeta one, in the DFT code (25 atoms): 59 s on one H200.", "PBE0 single points without and with spin–orbit coupling, in the DFT code, 2 runs (11 to 14 atoms): 63 to 97 s each on 4 vCPUs (AMD EPYC).", "CCSD(T) in a triple-zeta basis, and MP2 in a quadruple-zeta one, in the DFT code, 2 runs (11 to 14 atoms): 330 to 374 s each on 16 vCPUs (AMD EPYC).", "PBE0-D3(BJ) single points of the two unrelaxed fragments, in the DFT code (11 atoms): 26 s on 8 vCPUs (AMD EPYC)."]}